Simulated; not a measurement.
{"formula": "(H3O)Br·H2O", "space_group": "P2_1/c", "property": "effective masses", "method": {"name": "r²SCAN+rVV10 without spin–orbit coupling or phonons, as the bare bands' conductivity masses, averaged over each edge's carriers at 300 K", "program": "The DFT code and BoltzTraP2 26.3.1", "known_error": "We have no test on crystals of molecules, whose masses depend strongly on the functional, and whose real carriers often hop as small polarons."}, "notes": ["A carrier's mass is the harmonic mean over directions.", "The distance to the next band is the least at one k-point, among the states within 0.1 eV of the edge.", "The remaining notes are on the crystal's structure and ground state.", "In a crystal of molecules, the gap in r²SCAN+rVV10 was typically 35 to 45% narrower than by G₀W₀ in our tests."], "structure": {"cell": {"a": 4.067, "b": 12.213, "c": 6.961, "beta": 101.17}, "sites": [["O", "4e", 0.0895, 0.1198, 0.0368], ["O", "4e", 0.1516, 0.5551, 0.1944], ["H", "4e", 0.0342, 0.5928, 0.3413], ["H", "4e", 0.0823, 0.6419, 0.5795], ["H", "4e", 0.2337, 0.185, 0.0773], ["H", "4e", 0.2365, 0.6018, 0.1006], ["H", "4e", 0.2632, 0.0162, 0.6966], ["Br", "4e", 0.4493, 0.6721, 0.8421]], "relaxed_in": "r²SCAN+rVV10", "starting_structure": "a calculated one from the Materials Project"}, "values": {"electron_mass_mₑ": 0.39, "electron_masses_by_direction_mₑ": {"along [101]": 0.38, "across that direction": 0.4}, "electron_density_of_states_mass_mₑ": 0.39, "effective_density_of_conduction_states_at_300_K_per_cm3": 6.1e+18, "conduction_bottom_at": "Γ", "distance_to_the_next_conduction_band_eV": 1.29, "hole_mass_mₑ": 2.7, "hole_masses_by_direction_mₑ": {"at 2° from a": 1.0, "at 2° from the normal to the ab plane": 12, "along b": 25}, "hole_density_of_states_mass_mₑ": 5.3, "effective_density_of_valence_states_at_300_K_per_cm3": 3.1e+20, "valence_top_at": "Γ", "distance_to_the_next_valence_band_eV": 0.0}, "ground_state": {"method": "r²SCAN+rVV10", "program": "dft", "energy_above_hull_meV_per_atom": 3, "magnetic_order": "none"}, "run_times": {"this_property": ["r²SCAN+rVV10 single point with band energies, 6 runs (32 atoms, 36 k-points): from 8 s (bands at 53 k-points) to 19 s (bands at 320 k-points) on 16 vCPUs (AMD EPYC), summing to 82 s.", "BoltzTraP2, band interpolation and Boltzmann transport (32 atoms, 9 bands, 624 irreducible k-points): 21 s on 4 vCPUs (Intel Xeon).", "Together these used 23 vCPU-minutes."]}}